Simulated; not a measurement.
{"formula": "K4Ac3PuO8", "space_group": "R-3m", "property": "refractive index and optical absorption", "method": {"name": "r²SCAN by independent particles, moved to HSE06's gap, without excitons, local fields, phonons or spin–orbit coupling", "program": "dft", "known_error": "We have no test on magnets, and in our tests on 54 other crystals with direct gaps over 1.2 eV, it missed the refractive index measured below the gap by 3% on average."}, "notes": ["Spin–orbit coupling, which is left out, splits a partly filled f shell, and may change the gap and this spectrum markedly.", "The onsets share the error of HSE06's gap. We have no test on such magnets, and in our tests on four magnetic dioxides of actinides HSE06 missed the measured gap by 0.3 eV on average.", "The remaining notes are on the crystal's structure and ground state.", "A partly filled 5f shell has several states in r²SCAN, and a calculation can end in one that is up to 0.1 eV per atom above the lowest, with another gap and another ranking of the magnetic orders.", "r²SCAN puts the filled 5f levels of plutonium too high and the empty ones too low, so the real gap may be much wider than r²SCAN's, as it was by 1.5 to 2 eV in our tests of three dioxides.", "With spin–orbit coupling a gap in r²SCAN is usually too narrow, so it needn't be nearer the real one than the gap without.", "r²SCAN can choose the wrong magnetic order, or give one to a crystal that really has none."], "caution": "Some of these results are doubtful; see the notes after them.", "structure": {"cell": {"a": 7.583, "c": 18.749}, "sites": [["K", "3a", 0, 0, 0], ["K", "9e", 0.5, 0, 0], ["Ac", "9d", 0.5, 0, 0.5], ["Pu", "3b", 0, 0, 0.5], ["O", "6c", 0, 0, 0.2331], ["O", "18h", 0.1603, 0.8397, 0.5648]], "relaxed_in": "r²SCAN", "starting_structure": "a calculated one from the Alexandria database"}, "values": {"refractive_index_at_long_wavelengths": 1.85, "electronic_permittivity": 3.43, "refractive_index_at_589_nm": 1.9, "refractive_index_at_589_nm_by_polarisation": {"across c": 1.94, "along c": 1.82}, "birefringence_at_long_wavelengths": 0.105, "birefringence_at_589_nm": 0.134, "abbe_number": null, "onset_of_direct_absorption_at_1_per_μm_eV": 2.58, "onset_above_band_gap_eV": 0.2, "onset_of_direct_absorption_at_10_per_μm_eV": 5.88, "direct_absorption_at_589_nm_per_μm": 0, "efficiency_of_an_ideal_solar_cell_0.5_μm_thick_by_direct_absorption_percent": 8.9}, "ground_state": {"method": "r²SCAN", "program": "dft", "energy_above_hull_meV_per_atom": 30, "magnetic_order": "ferromagnetic", "kind_of_order_is_decided_in_this_method": false}, "notes_on_the_results": {"notes": ["Every transition is moved up by 1.39 eV, which makes the least direct gap 2.38 eV, as in HSE06. That is also its band gap. The calculated cell is nearly 4 copies of a smaller one, whose bands it folds together, so the least direct gap here may be an indirect gap of that smaller cell.", "The transition across r²SCAN's least direct gap, at Γ in this cell's folded zone, is weak: its Kane energy 2|p|²/m is 0.02 eV, as a mean over polarisations. No transition at that point up to 3.0 eV higher has a mean Kane energy of 1 eV.", "Some polarisation reaches 1 per μm at 2.53 eV, and at 3.06 eV all of them do, a spread of 0.53 eV. By axis, it is first reached at 2.56 eV across c and 2.89 eV along c. In between, the strongest absorption falls back to 1.0 per μm, at 2.76 eV.", "Up to 9 eV, the mean ε₂, smoothed by 0.1 eV, has peaks of 0.56 at 3.8 eV and 3.5 at 8.2 eV.", "The mean index rises by 0.0702 from 656 to 486 nm, for an Abbe number of 12.9, which doesn't count, since the crystal absorbs at or near those wavelengths.", "Sunlight (AM1.5G) offers 7.8 mA/cm² above the band gap of 2.38 eV, of which a film 500 nm thick on a mirror, with no reflection at its front, absorbs 4.7. With only the radiative loss of a perfect absorber with that gap, a film's efficiency would be 8.9%. That is as uncertain as the absorption near the edge.", "The shift exceeds the gap that it corrects, so the strength of the absorption near the edge is uncertain. Where that absorption is strong, the index is uncertain too, even at long wavelengths. In a magnet one shift for all transitions is crude, and those within an ion's own shell, which colour many such crystals, are missing. Its magnetic order, with its orbitals, has less symmetry than the given structure, and so adds to any difference between polarisations. Domains, or warmth, would average that part out. With Pu, spin–orbit coupling could lower the edge by anything from almost nothing to about 1.2 eV, and no value from this spectrum is corrected for that. If p, d or f levels of Pu form a band edge, spin–orbit coupling mixes them, which can brighten a weak or forbidden transition, though not one that parity forbids, and can shrink the spread between polarisations. r²SCAN misplaces the f levels of Pu, so the transitions from or to them are unreliable.", "The order of its spins splits polarisations that the given structure makes alike, so the spread of the onsets is unsure, and the birefringence may owe something to that order.", "The remaining notes are on the crystal's structure and ground state.", "The ground state's moments on plutonium are the spins alone, without the orbital moments that spin–orbit coupling brings. The real moments on plutonium, and their order, may be quite different, or they may vanish.", "The magnetic order is undecided, since the lowest states are too close to rank with confidence. The spins lie 7.6 Å or more apart and hardly couple, so they would be paramagnetic at all but the lowest temperatures.", "A distortion to a lower symmetry shifts atoms by up to 0.01 Å, which is averaged out in the structure that is given."]}, "run_times": {"this_property": ["HSE06 single point with band energies, 2 runs (16 atoms, 3×3×3 k-mesh, bands at 7 k-points, spin-polarised): 7.4 to 12 min each on 32 vCPUs (Intel Xeon).", "PBEsol+U single point, 2 runs (16 atoms, 2×2×2 k-mesh, spin-polarised): 20 to 37 s each on 4 vCPUs (Intel Xeon).", "PBEsol+U search for the lowest filling of the orbitals (16 atoms, 2×2×2 k-mesh, spin-polarised, light settings): 1.7 min on 4 vCPUs (Intel Xeon).", "r²SCAN single point with independent-particle optics, 2 runs (16 atoms, 5×5×5 k-mesh, spin-polarised): 75 s (1 k-point for the optics, 71 empty bands) and 20 min (109 empty bands, k·p interpolation between the k-points) on 16 vCPUs (Intel Xeon).", "Together these used 16 vCPU-hours."]}}